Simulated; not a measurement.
{"formula": "MnPt3", "space_group": "Pm-3m", "property": "Bader charges", "method": {"name": "r²SCAN, with Bader's analysis of the density", "program": "our DFT code", "known_error": "In our tests on over 100 crystals, our DFT code's and VASP's mean charges of an element differed by 0.01 e in the median, and by about 0.3 e at most, in perchlorates, where our DFT code's match a calculation with all the electrons."}, "notes": ["A Bader charge is not an oxidation state: in a salt it's usually smaller, and in an alloy it also counts how the atoms share the space.", "Our own script averages the atoms' charges, and gives any maximum of the density on a bond between two like atoms of a non-metal or metalloid to those atoms.", "Electrons between the atoms, as in an electride, count as an atom's unless the density has a maximum there.", "The values leave out spin–orbit coupling.", "The remaining notes are on the crystal's structure and ground state.", "r²SCAN can give a metal moments that are too large, or that the real one lacks, and can choose the wrong order."], "caution": "The crystal's structure or ground state is in some doubt; see the notes after the results.", "structure": {"cell": {"a": 3.909}, "sites": [["Mn", "1a", 0, 0, 0], ["Pt", "3c", 0, 0.5, 0.5]], "relaxed_in": "r²SCAN", "starting_structure": "a measured one from the Crystallography Open Database"}, "values": {"mean_charges_e": {"Mn": 1.12, "Pt": -0.37}, "mean_basin_volumes_Å3": {"Mn": 9.5, "Pt": 16.7}}, "ground_state": {"method": "r²SCAN", "program": "our DFT code", "energy_above_hull_meV_per_atom": 0, "magnetic_order": "ferromagnetic"}, "notes_on_the_results": {"notes": ["The remaining notes are on the crystal's structure and ground state.", "Learned potentials relaxed some other structures of this formula and put them higher, and DFT didn't calculate them, so one may still be lower."]}, "run_times": {"this_property": ["Our DFT code, r²SCAN single point with Bader charges (4 atoms, 3,456 k-points, spin-polarised): 55 s on 4 vCPUs (Intel Xeon)."]}}